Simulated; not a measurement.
{"formula": "NaNO2", "space_group": "Imm2", "property": "Pockels effect", "method": {"name": "r²SCAN perturbation theory for χ⁽²⁾, the Raman tensors, the Born charges and the vibrations at Γ, in a clamped cell at 0 K and at low optical frequency", "program": "The DFT code, with our own scripts for combining those by Veithen, Gonze and Ghosez's formula", "known_error": "In our tests on ten bulk crystals with gaps over 1.5 eV in r²SCAN, a main entry was typically 16% from the measured one and 0.6 to 1.3 times it, but three or four times off against films of AlN and GaN, and other entries were rougher."}, "notes": ["r is in Voigt's notation, with x, y and z along a, b and c. Symmetry gives the entries that aren't listed, and all change sign in the inverted crystal.", "Each largest value is over all polarisations of the light and directions of the field. The field's sense, which isn't given, is the one that makes r positive, and its parts' signs follow that.", "A field E changes the refractive index n by −n³rE/2.", "A direction in square brackets is a lattice vector's.", "The remaining notes are on the crystal's structure and ground state.", "The gap in r²SCAN is typically 20 to 30% too narrow, by our tests."], "structure": {"cell": {"a": 3.489, "b": 5.388, "c": 5.515}, "sites": [["Na", "2a", 0, 0, 0], ["N", "2a", 0, 0, 0.464], ["O", "4d", 0, 0.196, 0.5876]], "relaxed_in": "r²SCAN", "starting_structure": "a measured one from the Crystallography Open Database"}, "values": {"largest_r_pm_per_V": 3.08, "largest_n3r_pm_per_V": 11.5, "largest_n3r_over_the_permittivity_along_the_field_pm_per_V": 2.77, "of_the_largest_r": {"light_polarised": "along [011]", "field": "along [011]", "electrons_part_pm_per_V": 3.6, "ions_part_pm_per_V": -0.52, "clamped_permittivity_along_the_field": 4.82, "vibrations_that_give_most": [{"frequency_cm-1": 168, "part_pm_per_V": -0.85, "kinetic_energy": "65% on O, 20% on Na and 15% on N"}, {"frequency_cm-1": 212, "part_pm_per_V": 0.79, "kinetic_energy": "52% on O and 47% on Na"}, {"frequency_cm-1": 1247, "part_pm_per_V": -0.43, "kinetic_energy": "64% on N and 36% on O"}]}, "of_the_largest_n3r": {"light_polarised": "at θ = 57° from z and φ = 90° from x", "field": "at θ = 42° from z and φ = 90° from x", "refractive_index": 1.57, "r_pm_per_V": 2.97, "electrons_part_pm_per_V": 3.39, "ions_part_pm_per_V": -0.42, "vibrations_that_give_most": [{"frequency_cm-1": 168, "part_pm_per_V": -0.73, "kinetic_energy": "65% on O, 20% on Na and 15% on N"}, {"frequency_cm-1": 212, "part_pm_per_V": 0.68, "kinetic_energy": "52% on O and 47% on Na"}]}, "of_the_largest_n3r_over_the_permittivity": {"light_polarised": "at θ = 68° from z and φ = 90° from x", "field": "at θ = 15° from z and φ = 90° from x", "refractive_index": 1.605, "r_pm_per_V": 2.56, "electrons_part_pm_per_V": 2.66, "ions_part_pm_per_V": -0.1, "clamped_permittivity_along_the_field": 3.81, "vibrations_that_give_most": [{"frequency_cm-1": 168, "part_pm_per_V": -0.22, "kinetic_energy": "65% on O, 20% on Na and 15% on N"}, {"frequency_cm-1": 212, "part_pm_per_V": 0.21, "kinetic_energy": "52% on O and 47% on Na"}]}, "r_pm_per_V": {"r23": -2.26, "r42": -2.16, "r33": -2.14, "r51": -0.73, "r13": -0.64}, "electrons_parts_pm_per_V": {"r23": -2.21, "r42": -2.85, "r33": -2.28, "r51": -0.64, "r13": -0.73}, "ions_parts_pm_per_V": {"r23": -0.05, "r42": 0.7, "r33": 0.13, "r51": -0.09, "r13": 0.09}, "refractive_indices_for_light_polarised": {"along a": 1.348, "along b": 1.636, "along c": 1.439}}, "measured": ["The measured refractive index is 1.345, for light polarised along a, at room temperature, by minimum deviation, on a single crystal (Hirotsu et al., Journal of the Physical Society of Japan, 1968). In this crystal's measurements, a, b and c should be those of about 3.50, 5.38 and 5.52 Å. They haven't been renamed to suit the calculated cell, which may name its axes otherwise, as may the papers.", "The measured refractive index is 1.655, for light polarised along b, at room temperature, by minimum deviation, on a single crystal (Hirotsu et al., Journal of the Physical Society of Japan, 1968). In this crystal's measurements, a, b and c should be those of about 3.50, 5.38 and 5.52 Å. They haven't been renamed to suit the calculated cell, which may name its axes otherwise, as may the papers.", "The measured refractive index is 1.413, for light polarised along c, at room temperature, by minimum deviation, on a single crystal (Hirotsu et al., Journal of the Physical Society of Japan, 1968). In this crystal's measurements, a, b and c should be those of about 3.50, 5.38 and 5.52 Å. They haven't been renamed to suit the calculated cell, which may name its axes otherwise, as may the papers.", "An index that is measured with visible or near-infrared light lies above its long-wavelength limit, and the more so the nearer the light is to the gap.", "Measured: refractive index 1.651 (at 589 nm, greatest principal value).", "Measured: refractive index 1.4125 (single crystal, along c, minimum deviation).", "Measured: refractive index 1.6547 (single crystal, at 576.2 nm, greatest principal value).", "Measured: refractive index 1.411 (single crystal, middle principal value, typical value)."], "ground_state": {"method": "r²SCAN", "program": "dft", "energy_above_hull_meV_per_atom": 29, "magnetic_order": "none"}, "notes_on_the_results": {"notes": ["The electrons' response keeps r²SCAN's own gap, which is about 2.9 eV on its k-mesh, though a mesh can miss the band edges. The cell is clamped, as above its acoustic resonances, so the part that a piezoelectric strain adds is left out."]}, "run_times": {"this_property": ["r²SCAN DFPT Raman tensors and χ⁽²⁾ with their ground state (4 atoms, 5×5×5 k-mesh, further k-points of its own for the field's response): 10 s on 16 vCPUs (AMD EPYC).", "r²SCAN DFPT Γ-point phonons, permittivity and Born charges with their ground state (4 atoms, 180 k-points, further k-points of its own for the field's response): 15 s on 4 vCPUs (AMD EPYC).", "Together these used 3.7 vCPU-minutes."]}}